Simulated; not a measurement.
{"what": "Modifying a surface, as before an etch: added HCl, on bare tetragonal SrTiO₃(001), SrO-ended", "coverage": "1 HCl molecule in the cell, which is 0.8 per nm², or 1/4 for each (1×1) cell of the unreconstructed face (a tetragonal cell, with twice the cubic one's area)", "series": "The coverage changes, through 1, 3, 6, 9, 12 and 18 in the cell.", "method": "Plane-wave PAW DFT in our DFT code, with a smooth cutoff centred on 570 eV, a Γ-centred 2×2 mesh, a dipole correction, and Gaussian smearing of 0.02 eV, extrapolated to zero. Slabs and gases were relaxed in r²SCAN+rVV10. RPBE, rev-vdW-DF2 and HSE06 are single points on the r²SCAN+rVV10 structures and lattice, and of those only rev-vdW-DF2 has dispersion. The cell keeps the untreated lattice, so a modified layer can be strained. Energies have no zero-point, thermal or spin–orbit terms, and none is a barrier. Each slab's energy had a search for lower electronic states, spin-polarised ones included (a lighter one in HSE06). Each gas is the lowest of a few shapes, in each functional's own lowest spin, which needn't be the measured ground state.", "starting_surface": "Sr₂₄Ti₁₆O₅₆, over 121.1 Å². The slab was cut from the bulk crystal, with 5 planes, of which the lowest 2 are held. Its back is bare and relaxed. This slab is the plain cut of the crystal's low-temperature form, and leaves out any reconstruction of the real face.", "search": "Basin hopping with short anneals, on the learned potentials PET-MAD-XS and PET-MAD-S (1.6), which have no spin, tried 4,931 structures, with the added atoms on the surface, in its bonds and beneath it. The lowest structures with other added elements were also tried here, first on a learned potential. The surface's own atoms could move, but none was added or lost. A structure didn't count if a molecule had come off (but for a hydride that hydrogen bonds hold), if two like added atoms had bonded, if one lay among the held atoms, or if it stood over 6 Å above the starting top. DFT calculated 6 of them and relaxed 3, with PET-MAD-S choosing the optimiser's steps. The lowest in this cell needn't be the real surface's form, nor one that it can reach.", "known_errors": "This surface's values haven't been checked against measurements. On elemental metals, r²SCAN+rVV10 overbound 14 measured adatoms by a mean 12% of their bonds (0.41 eV), and RPBE erred by 5%. Against nine measured enthalpies of reactions among main-group gases, the bare electronic energies were off by a mean 2% (0.16 eV) in r²SCAN+rVV10, 8% in RPBE, 5% in rev-vdW-DF2 and 2% in HSE06. Against four of tungsten's fluorides, which also lack spin–orbit coupling, r²SCAN+rVV10 overbound by a mean 7% (0.9 eV). Removal energies haven't been checked against measurements, and aren't etch rates. They can jump by several eV between coverages, with how well the hole heals. Of about 1,600 whose remaining atoms another calculation also reached, a fifth were over 10% lower with the rest in its lowest known form. RPBE's removal energies can be far below the others'. In one test each on Si, TiN and HfO₂, relaxing the slabs in RPBE at its own volume raised them by 1, 5 and 19% (up to 0.65 eV), which closed under a fifth of that difference. A second search, twice as hard and from another seed, ended over 0.05 eV a cell above or below the first in 3 of 78 plain overlayers, and in 33 of 76 rebuilt layers. Those 33 differed by a median 3% of the mean reaction energy (0.04 eV), and four by over 10%. On the same structures and one k-point, VASP differed from our DFT code by a mean 0.7% in both 173 reaction energies (0.01 eV) and 100 removal energies (0.03 eV).", "lowest_structure_in_r²SCAN+rVV10": "The added atoms lie on the surface, and break none of its back bonds. Still whole: 0 of the 1 HCl.", "reaction_energies_eV (negative is downhill)": [{"reaction": "HCl(g) → HCl(surface, split or whole)", "mean_from_the_starting_surface": {"r²SCAN+rVV10": -2.7, "RPBE": -2.27, "rev-vdW-DF2": -2.48, "HSE06": -2.58}, "methods_on_its_sign": "they agree"}], "the_modified_layer": {"about": "All in r²SCAN+rVV10, as means over each group. For the surface's own atoms, two numbers are the values before and after the modification. Bonds are judged by distance. A back bond joins two of the starting surface's atoms, other than H and terminal groups, and counts as broken once it's 25% longer or another atom has gone into it. ICOHP (more negative for a stronger covalent bond, and not a bond energy) and the bond order ICOBI come from our DFT code's own, still provisional projection, and compare only between bonds of the same elements. Bader's charges are left out where their basins are in doubt. Löwdin's depend on the projection, and show only trends. An H on an anion can lie near enough to Sr to count as bonded to it, here and in the removals, which is only a contact.", "added_atoms": [{"atoms": "1 Cl, bonded to 2 Sr", "height_over_those_Å": 2.25, "Bader_charge_e": -0.83, "Löwdin_charge_e": -0.71, "Cl–Sr": {"length_Å": 3.02, "ICOHP_eV": -0.9, "ICOBI": 0.14}}, {"atoms": "1 H, bonded to 1 O", "height_over_those_Å": 0.76, "Bader_charge_e": 0.57, "Löwdin_charge_e": 0.33, "H–O": {"length_Å": 0.977, "ICOHP_eV": -9.42, "ICOBI": 0.73}}], "lowest_and_highest_added_atom_over_the_starting_top_Å": [0.95, 2.2], "mean_distance_to_the_nearest_like_added_atom_Å": {"H": 11.0, "Cl": 11.0}, "the_surface's_atoms": [{"atoms": "1 O, bonded to 1 H of the added atoms", "rise_Å": 0.19, "Bader_charge_e": [-1.39, -1.4], "change_of_Löwdin_charge_e": 0.08, "back_bonds_an_atom": {"before": 4.0, "kept": 4.0}, "kept_back_bonds": {"to": "Sr, Ti", "length_Å": [2.547, 2.621], "ICOHP_eV": [-1.9, -1.11], "ICOBI": [0.306, 0.146]}}, {"atoms": "2 Sr, bonded to 1 Cl of the added atoms", "rise_Å": 0.14, "Bader_charge_e": [1.61, 1.62], "change_of_Löwdin_charge_e": -0.01, "back_bonds_an_atom": {"before": 6.5, "kept": 6.5, "new": {"O": 0.5}}, "kept_back_bonds": {"to": "O", "length_Å": [2.674, 2.732], "ICOHP_eV": [-0.63, -0.58], "ICOBI": [0.089, 0.079]}}], "broken_back_bonds_in_the_cell": 0}, "levels_eV": {"about": "The edges are the highest filled and lowest empty levels on the mesh, from the vacuum over the top face. The whole slab's are often states of its untreated back, so the upper half's take only levels with a third or more of their weight above about the starting slab's middle, and can jump by 1 eV or more as a level crosses that share. They are a thin slab's, which may be surface states, and aren't the bulk's ionisation energy or electron affinity.", "edges": {"r²SCAN+rVV10": {"before": {"whole_slab": [-4.13, -1.73], "upper_half": [-4.13, -1.73]}, "after": {"whole_slab": [-5.21, -2.81], "upper_half": [-5.21, -2.71]}}, "HSE06": {"before": {"whole_slab": [-4.77, -1.25], "upper_half": [-4.77, -1.25]}, "after": {"whole_slab": [-5.88, -2.36], "upper_half": [-5.88, -2.25]}}}, "rise_of_the_vacuum_level_over_the_held_atoms'_potential": {"r²SCAN+rVV10": 1.1, "RPBE": 1.08, "rev-vdW-DF2": 1.05, "HSE06": 1.14}}, "other_structures": {"others_that_r²SCAN+rVV10_relaxed_to_within_0.01_to_0.2_eV_a_cell": 0, "some_with_other_sites_or_bonds (which needn't be the next lowest)": [{"r²SCAN+rVV10_energy_above_this_one_eV_a_cell": 0.39, "added_atoms": "1 Cl bonded to 4 Sr and 1 Ti; 1 H bonded to 1 O. Broken bonds of the surface's own: 2. New ones: 1."}]}, "structure": {"about": "Relaxed in r²SCAN+rVV10, in Cartesian Å, and without its 40 deepest atoms.", "cell": [[11.005, 0.0, 0.0], [0.0, 11.005, 0.0], [0.0, 0.0, 27.0]], "added": ["Cl 1.29 1.28 12.03", "H 0.13 0.12 10.78"], "others": ["O 10.70 10.70 10.02", "O 5.49 10.98 9.83", "O 2.80 8.24 9.83", "O 8.23 2.81 9.83", "O 10.97 5.49 9.83", "O 8.23 8.23 9.81", "O 5.49 5.50 9.80", "Sr 2.85 11.00 9.79", "O 2.94 2.94 9.78", "Sr 0.01 2.83 9.77", "Sr 10.97 8.19 9.67", "Sr 8.19 10.96 9.67", "Sr 5.51 2.78 9.66", "Sr 2.80 5.50 9.65", "Sr 8.23 5.50 9.64", "Sr 5.51 8.22 9.64", "O 1.41 1.29 8.14", "O 9.71 1.43 7.97", "Ti 2.75 2.75 7.96", "O 1.30 9.58 7.95", "Ti 8.26 2.75 7.94", "Ti 2.75 8.26 7.94", "Ti 0.00 5.49 7.93", "Ti 5.49 0.00 7.93", "Ti 8.25 8.24 7.90", "O 1.43 6.82 7.90", "O 6.93 1.32 7.89", "O 1.30 4.05 7.89", "O 4.18 1.43 7.88", "Ti 5.49 5.49 7.88", "O 6.82 9.57 7.87", "O 4.07 9.69 7.87", "O 9.69 6.94 7.86", "O 9.56 4.19 7.86", "O 9.57 9.70 7.85", "O 6.93 6.82 7.85", "O 6.82 4.07 7.85", "O 4.18 6.94 7.85", "Ti 11.00 11.00 7.82", "O 4.07 4.20 7.76", "O 0.05 0.05 5.97", "Sr 2.80 0.00 5.93", "Sr 11.00 2.80 5.93", "Sr 0.00 8.20 5.93", "Sr 5.50 2.75 5.93", "O 2.69 2.69 5.92", "Sr 8.19 0.00 5.92", "Sr 2.74 5.51 5.92", "Sr 5.50 8.25 5.92", "Sr 8.25 5.50 5.92", "O 8.27 2.72 5.92", "O 2.71 8.27 5.92", "O 5.51 0.01 5.91", "O 0.01 5.51 5.91", "O 8.25 8.26 5.90", "O 5.53 5.53 5.89"]}, "run_times": ["r²SCAN+rVV10 relaxation of the starting surface in our DFT code, with other functionals' single points (96 atoms): 449 s on 16 vCPUs (AMD EPYC).", "r²SCAN+rVV10 relaxations of a gas in our DFT code, with other functionals' single points (2 atoms): 291 s on 8 vCPUs (AMD EPYC).", "relaxations with the treatment undone, on the learned potential PET-MAD-S (1.6): 135 s on 16 vCPUs (AMD EPYC 9755).", "HSE06 single points in our DFT code, from r²SCAN+rVV10's states (96 atoms): 1,074 s on 32 vCPUs (Intel Xeon).", "basin hopping on the learned potentials PET-MAD-XS and PET-MAD-S (1.6), 2 runs (98 atoms): 1,143 to 1,207 s each on 16 vCPUs (AMD EPYC).", "r²SCAN+rVV10 relaxations of a coverage's candidates in our DFT code, with other functionals' single points (98 atoms): 3,342 s on 16 vCPUs (Intel Xeon).", "relaxations with a learned potential, and not DFT, 2 runs (98 atoms): 1 s each on one shared H100.", "a look for atoms to remove, on the learned potential PET-MAD-S (1.6): 2 s on 16 vCPUs (Intel Xeon).", "HSE06 single points in our DFT code, from r²SCAN+rVV10's states (98 atoms): 45 s on one H100."]}